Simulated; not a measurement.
{"formula": "Sr2Ag4SnSb3", "space_group": "P-4m2", "property": "Mössbauer parameters", "of": {"nucleus": "121Sb"}, "method": {"name": "r²SCAN+rVV10", "program": "dft", "known_error": "In our tests its isomer shifts missed 16 measured ones by 0.5 mm/s on average, and its quadrupole couplings missed 83 measured ones of various elements, three of them Sb's, by 10% in the median."}, "notes": ["The parameters are for atoms at rest. Velocities are for the γ ray of 37.13 keV. The coupling is eQVzz, for the ground level's tabulated quadrupole moment Q of −543 mb (Stone, IAEA, INDC(NDS)-0833, 2021). A site's number counts its element's sites in the structure's order.", "The isomer shift is against InSb, from the density at the nucleus by a straight line that is fitted to the measured shifts of 16 sites. In our tests that line put InSb itself at +0.47 mm/s, and not at zero. How well it ranks similar crystals hasn't been tested.", "Spin–orbit coupling is left out, which can move the gradients at and beside Sn and Sb. In our tests it moved some heavy elements' by next to nothing, and Bi's in Bi₂Se₃ by over half."], "structure": {"cell": {"a": 4.613, "c": 11.99}, "sites": [["Sr", "2g", 0, 0.5, 0.2373], ["Ag", "1a", 0, 0, 0], ["Ag", "1b", 0.5, 0.5, 0], ["Ag", "2g", 0, 0.5, 0.6402], ["Sn", "1c", 0.5, 0.5, 0.5], ["Sb", "1d", 0, 0, 0.5], ["Sb", "2g", 0, 0.5, 0.8637]], "relaxed_in": "r²SCAN+rVV10", "starting_structure": "a calculated one from the Alexandria database"}, "values": {"sites": {"Sb1": {"isomer_shift_mm_per_s": -1.11, "quadrupole_coupling_mm_per_s": 6.7, "Vzz_1e21_V_per_m2": -15.3, "asymmetry": 0, "Vzz_axis": "along c"}, "Sb2": {"isomer_shift_mm_per_s": 1.42, "quadrupole_coupling_mm_per_s": -1.5, "Vzz_1e21_V_per_m2": 3.43, "asymmetry": 0.13, "Vzz_axis": "along c (towards a neighbouring Ag)"}}, "mean_isomer_shift_mm_per_s": 0.58}, "ground_state": {"method": "r²SCAN+rVV10", "program": "dft", "energy_above_hull_meV_per_atom": 35, "magnetic_order": "none"}, "notes_on_the_results": {"notes": ["By Löwdin's projections, Sb1's valence shell holds 1.69 s and 3.62 p electrons, of which the p orbital along the axis of Vzz holds 1.37 electrons, and the two across it 1.12 each on average; Sb2's valence shell holds 1.57 s and 4.07 p electrons, of which the p orbital along the axis of Vzz holds 1.34 electrons, and the two across it 1.36 each on average. These counts move charge from anions to cations, so they compare only between sites with like neighbours, and to about 0.03 electron. In our tests such counts followed large changes of a gradient, but not always those of about 10%. In a few test crystals an s electron was worth about −19 mm/s of shift, and a p electron +1."]}, "run_times": {"this_property": ["r²SCAN+rVV10 single point with electric field gradients, 2 runs (10 atoms): 19 s (726 k-points) and 36 s (1,568 k-points) on 16 vCPUs (AMD EPYC).", "r²SCAN+rVV10 single point (10 atoms, 384 k-points): 56 s on 4 vCPUs (AMD EPYC).", "Together these used 18 vCPU-minutes."]}}